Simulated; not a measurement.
{"formula": "Ba2Y2O5", "space_group": "P4/mmm", "property": "Bader charges", "method": {"name": "r²SCAN, with Bader's analysis of the density", "program": "our DFT code", "known_error": "In our tests on over 100 crystals, our DFT code's and VASP's mean charges of an element differed by 0.01 e in the median, and by about 0.3 e at most, in perchlorates, where our DFT code's match a calculation with all the electrons."}, "notes": ["A Bader charge is not an oxidation state: in a salt it's usually smaller, and in an alloy it also counts how the atoms share the space.", "Our own script averages the atoms' charges, and gives any maximum of the density on a bond between two like atoms of a non-metal or metalloid to those atoms.", "The remaining notes are on the crystal's structure and ground state.", "The gap in r²SCAN is typically 20 to 30% too narrow, by our tests."], "caution": "The crystal's structure or ground state is in some doubt; see the notes after the results.", "structure": {"cell": {"a": 4.388, "c": 8.414}, "sites": [["Ba", "1a", 0, 0, 0], ["Ba", "1b", 0, 0, 0.5], ["Y", "2h", 0.5, 0.5, 0.2504], ["O", "1c", 0.5, 0.5, 0], ["O", "4i", 0, 0.5, 0.2917]], "relaxed_in": "r²SCAN", "starting_structure": "a calculated one from the Open Quantum Materials Database"}, "values": {"mean_charges_e": {"Ba": 1.54, "Y": 2.13, "O": -1.47}, "mean_basin_volumes_Å3": {"Ba": 25.2, "Y": 13.7, "O": 16.9}}, "ground_state": {"method": "r²SCAN", "program": "our DFT code", "energy_above_hull_meV_per_atom": 103, "magnetic_order": "none"}, "notes_on_the_results": {"notes": ["The remaining notes are on the crystal's structure and ground state.", "Another structure of this formula, one built by analogy in space group Pbam, lies 52 meV per atom below the crystal."]}, "run_times": {"this_property": ["Our DFT code, r²SCAN single point with Bader charges (9 atoms, 216 k-points): 9 s on 4 vCPUs (AMD EPYC)."]}}